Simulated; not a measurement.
{"formula": "Rb3Mg2CdF9", "space_group": "P-3m1", "property": "Bader charges", "method": {"name": "r²SCAN, with Bader's analysis of the density", "program": "our DFT code", "known_error": "In our tests on over 100 crystals, our DFT code's and VASP's mean charges of an element differed by 0.01 e in the median, and by about 0.3 e at most, in perchlorates, where our DFT code's match a calculation with all the electrons."}, "notes": ["Sites are numbered by element in the order of the structure's list, and are given only where an element's atoms differ by 0.05 e or more.", "A Bader charge is not an oxidation state: in a salt it's usually smaller, and in an alloy it also counts how the atoms share the space.", "Our own script averages the atoms' charges, and gives any maximum of the density on a bond between two like atoms of a non-metal or metalloid to those atoms.", "The remaining notes are on the crystal's structure and ground state.", "The gap of a halide in r²SCAN is typically 25 to 35% too narrow, by our tests."], "values": {"mean_charges_e": {"Rb": 0.9, "Mg": 1.8, "Cd": 1.49, "F": -0.86}, "charges_of_unlike_sites_e": {"F1": -0.9, "F2": -0.85}, "mean_basin_volumes_Å3": {"Rb": 22.2, "Mg": 4.6, "Cd": 13.5, "F": 14.2}}, "structure": {"cell": {"a": 5.885, "c": 7.239}, "sites": [["Rb", "1a", 0, 0, 0], ["Rb", "2d", "1/3", "2/3", 0.3348], ["Mg", "2d", "1/3", "2/3", 0.846], ["Cd", "1b", 0, 0, 0.5], ["F", "3e", 0.5, 0, 0], ["F", "6i", 0.1757, 0.8243, 0.6816]], "relaxed_in": "r²SCAN", "starting_structure": "a calculated one from the Alexandria database"}, "ground_state": {"method": "r²SCAN", "program": "our DFT code", "energy_above_hull_meV_per_atom": 2, "magnetic_order": "none"}, "run_times": {"this_property": ["Our DFT code, r²SCAN single point with Bader charges (15 atoms, 240 k-points): 27 s on 4 vCPUs (Intel Xeon)."]}}